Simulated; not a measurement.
{"formula": "MnPt3", "space_group": "P6_3/mmc", "property": "orbital make-up of the electronic states", "method": {"name": "r²SCAN, with Löwdin's projections of the states", "program": "our DFT code", "known_error": "In our tests on 61 crystals, our DFT code and VASP agreed within 0.05 eV on a centre and 1 point on a share nine times in ten, but another choice of orbitals often changes a share by 10 to 60% of itself, and typically moves a centre by 0.1 eV, or by 0.3 for an early metal's d and 0.7 for a metal's p."}, "notes": ["Our DFT code projects the states on free atoms' orbitals, made orthogonal by Löwdin's method, and our own script averages over energy, so counts and shares are approximate.", "A shell's centre is the mean energy of the middle 80% of its filled states, over all its element's atoms, and its marks are the means around their 10% and 90% points. Its count includes its share of the bonds, so a formally empty shell has one too.", "Energies are from the Fermi level, and states are counted down to −12 eV. A shell may have gaps between its marks, so its centre is a mean and needn't be a level. Weight in a distant band can pull a mark far out, and the centre too.", "Densities of states are of both spins, and are converged to about 5%, except beside narrow peaks and in dips. Those at the Fermi level are averaged over about 0.1 eV, so beside a steep edge they take in its tail.", "The rest of the states lies in shells that aren't named, such as most elements' outer s, or in no orbital, as between the atoms. Most metals' empty p shells aren't projected on, so their neighbours' counts and shares take in part of that weight.", "These states are calculated without spin–orbit coupling, which would split Pt 5d.", "The remaining notes are on the crystal's structure and ground state.", "r²SCAN can give a metal moments that are too large, or that the real one lacks, and can choose the wrong order."], "values": {"filled_shells": {"Mn 3d": {"electrons_per_atom": 5.5, "centre_eV": -2.85, "lower_mark_eV": -5.2, "upper_mark_eV": -0.9}, "Pt 5d": {"electrons_per_atom": 9.0, "centre_eV": -3.39, "lower_mark_eV": -5.9, "upper_mark_eV": -0.9}}, "states_at_the_fermi_level_per_eV_per_atom": 0.83, "mean_states_per_eV_per_atom_in_ranges_from_the_fermi_level": {"−1.5 to 0 eV": 1.23, "−0.3 to 0 eV": 0.82, "0 to 0.3 eV": 0.76, "0 to 1.5 eV": 0.41}, "shares_at_the_fermi_level_percent": {"Pt 5d": 80, "Mn 3d": 6, "the rest": 13}, "states_at_the_fermi_level_per_eV_per_atom_of_its_element": {"Mn 3d": 0.21, "Pt 5d": 0.89}}, "structure": {"cell": {"a": 5.529, "c": 4.552}, "sites": [["Mn", "2c", "1/3", "2/3", 0.25], ["Pt", "6h", 0.8336, 0.6672, 0.25]], "relaxed_in": "r²SCAN", "starting_structure": "a calculated one from the Alexandria database"}, "ground_state": {"method": "r²SCAN", "program": "our DFT code", "energy_above_hull_meV_per_atom": 72, "magnetic_order": "ferromagnetic"}, "notes_on_the_results": {"notes": ["Within 1.5 eV of the Fermi level the density of states, per eV and atom and averaged over about 0.1 eV, is highest (1.72) at −0.80 eV. Within 1.5 eV of the Fermi level it is lowest (0.23) at +1.25 eV.", "The remaining notes are on the crystal's structure and ground state.", "The crystal lies 72 meV per atom above another structure of this formula, a measured one (COD 1523341) in space group Pm-3m."]}, "run_times": {"this_property": ["Our DFT code, r²SCAN single point with density of states (8 atoms, 8×8×8 k-mesh, 2,940-point k-mesh for the density of states, spin-polarised): 34 s on 16 vCPUs (AMD EPYC)."]}}